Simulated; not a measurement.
{"formula": "Sc2Mn3Al", "space_group": "C2", "property": "relaxed structure and formation energy", "method": {"name": "r²SCAN", "program": "dft", "known_error": "On magnetic metals in our tests, it missed measured formation enthalpies by 0.08 eV per atom and volumes by 2% on average. Its competing phases and elements may have used any of our builds. Put on one zero, their energies agreed within 0.13 meV per atom in nine of ten, but about one magnetic run in fifty ended in another state."}, "notes": ["A learned potential took the relaxation's first steps, and DFT finished it. No distortion of lower symmetry was looked for, except any that an order of spins or orbitals brings, so the crystal may be unstable against one.", "The hull is built from a list of measured and predicted phases of these elements, in the same method. Most of those were relaxed by a learned potential and then loosely by DFT, which in a few left the potential's cell as it was.", "In our tests the cohesive energies of 22 transition metals missed by 0.4 eV per atom on average, and a compound carries its elements' errors in proportion.", "The states at the Fermi level are averaged over about 0.1 eV.", "A label such as Mn1 counts that element's sites, in the structure's order.", "The formation energy is relative to hcp Sc (ferromagnetic in r²SCAN, unlike the real metal; the moments lower that metal by about 40 meV per Sc atom), antiferromagnetic δ-Mn (lower in r²SCAN than its usual form) and fcc Al.", "A non-collinear magnetic order, of which none was calculated, may be lower.", "r²SCAN can give a metal moments that are too large, or that the real one lacks, and can choose the wrong order.", "r²SCAN's large moments on Mn made several metals' volumes over 5% too large in our tests."], "values": {"formation_energy_eV_per_atom": -0.262, "energy_above_hull_meV_per_atom": 11, "cohesive_energy_eV_per_atom": 3.82, "band_gap_eV": 0.0, "states_at_fermi_level_per_eV_per_atom": 0.97, "unenhanced_sommerfeld_coefficient_mJ_per_K2_per_mol_of_atoms": 2.29, "density_g_per_cm3": 4.42, "volume_Å3_per_atom": 17.65, "magnetic_order": "antiferromagnetic", "kind_of_order_is_decided_in_this_method": true, "net_moment_μB_per_formula_unit": 0.0, "dimensions_of_bonding": 3, "is_polar": true, "nearest_neighbours_Å": {"Mn–Mn": 2.57, "Mn–Al": 2.65, "Sc–Al": 3.02}, "neighbours": {"Sc": "3 Al (1 at 3.02, 1 at 3.13 and 1 at 3.19 Å), 9 Mn at 3.03 to 3.17 Å and 4 Sc (1 at 3.24, 1 at 3.25 and 2 at 3.26 Å)", "Mn1": "4 Mn (2 at 2.57 and 2 at 2.75 Å), 2 Al at 2.65 Å and 6 Sc (2 at 3.04, 2 at 3.15 and 2 at 3.17 Å) [icosahedron]", "Mn2": "4 Mn (1 at 2.57, 2 at 2.65 and 1 at 2.75 Å), 2 Al at 2.65 and 2.69 Å and 6 Sc at 3.03 to 3.17 Å [icosahedron]", "Al": "6 Mn (4 at 2.65 and 2 at 2.69 Å) and 6 Sc (2 at 3.02, 2 at 3.13 and 2 at 3.19 Å) [icosahedron]"}, "lowest_mixture_of_other_formulas": [{"formula": "ScMn2", "space_group": "Fd-3m", "share_of_atoms": 0.5, "formation_energy_eV_per_atom": -0.138, "structure_is_by_analogy": true}, {"formula": "ScMnAl", "space_group": "P4_122", "share_of_atoms": 0.5, "formation_energy_eV_per_atom": -0.409, "structure_is_from": "our own calculations"}], "energy_above_that_mixture_meV_per_atom": 11}, "structure": {"cell": {"a": 9.204, "b": 5.291, "c": 5.284, "beta": 124.61}, "sites": [["Sc", "4c", 0.1243, 0, 0.3725], ["Mn", "2a", 0, 0.5139, 0], ["Mn", "4c", 0.2491, 0.7283, 0.9965], ["Al", "2b", 0, 0.4806, 0.5]], "relaxed_in": "r²SCAN", "before_relaxation": {"source": "a calculated one from the Alexandria database", "space_group": "R-3m", "cell": {"a": 4.894, "c": 12.773}, "sites": [["Sc", "6c", 0, 0, 0.3815], ["Mn", "9d", 0.5, 0, 0.5], ["Al", "3a", 0, 0, 0]]}}, "notes_on_the_results": {"notes": ["The crystal's relaxation began in space group R-3m with 6 atoms in the primitive cell, and didn't keep that symmetry.", "No other structure of this formula was found to lie lower."]}, "run_times": {"relaxation_and_ground_state": ["The learned potential PET-OMat, first guess at the structure, which DFT may not use (6 atoms): 13 s on 4 vCPUs (AMD EPYC).", "r²SCAN single point, 5 runs (6 atoms, spin-polarised): from 16 s (7×7×7 k-mesh, light settings) to 1.8 min (392 k-points, light settings) on 4 vCPUs, summing to 4.8 min.", "r²SCAN relaxation, 6 runs (spin-polarised): from 24 s (6 atoms, 7×7×7 k-mesh, 4 steps) to 2.0 min (12 atoms, 192 k-points, 7 steps) on 4 vCPUs, summing to 6.1 min.", "r²SCAN single point, 14 runs (spin-polarised): from 6 s (6 atoms, 7×7×7 k-mesh, light settings) to 3.6 min (12 atoms, 512 k-points) on 4 vCPUs, summing to 11 min.", "r²SCAN single point, 4 runs (12 atoms, spin-polarised, light settings): from 7 s (200 k-points) to 13 s (196 k-points) on 16 vCPUs, summing to 37 s.", "r²SCAN single point with band energies (12 atoms, 512 k-points, bands at 287 k-points, spin-polarised): 5 s on one H100 GPU.", "Together these used 99 vCPU-minutes and 5 s of an H100."]}}